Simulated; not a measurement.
{"film": "amorphous In–Ga–Zn oxide (In:Ga:Zn = 5:1:6)", "defect": "one F in place of an O", "method": "Plane-wave PAW DFT in our DFT code, at the one k-point (¼, ¼, ¼) and at the film's own fixed lattice. r²SCAN found the structures, with the middle of a smooth cutoff at 330 eV in the searches and then at 540 eV. HSE06, DD-PBE0 and HISS are single points at those structures, at 510 eV. DD-PBE0 has 1/ε∞ = 0.256 of exact exchange, by the film's calculated ε∞, and HISS is a double range-separated hybrid. An even number of electrons was relaxed without spin, and then tested for a lower magnetic state in r²SCAN, but not in the hybrids. \"HSE06, relaxed\" is no single point, but has each structure converged again in HSE06. At each charge DFT relaxed starting structures about the site. Where a first round of those gave a form of the wanted sort, with an even number of electrons, a learned potential proposed more. The lowest form of that sort was taken, which needn't be the lowest in the cell. Where hops were searched, it then settled, step by step, into any lower minimum that it reaches with its charge kept, either over less than 0.2 eV or, if that minimum is no hop away, by a way no higher than its lowest hop. The film wasn't annealed about it. At +1 it's the ion F⁻ at the chosen O's site, or within 2.5 Å of it. At −1, r²SCAN searched for a form that traps two further electrons on metals, of which one lies within 4.2 Å of that site or of the ion. Where there is none, or the level (+1/−1) lies over the conduction edge, it's a shallow donor as far as this search shows, and any such trap is at most metastable. Its starts had the ion at or beside its site, so that form and level are for an ion that has had no time to diffuse away. Parting into a neutral vacancy and a distant ion is often lower, and is estimated apart, where both were calculated. That adds the vacancy's formation energy to that of the added ion that is its cell's lowest in r²SCAN, with no interaction or barrier. Charge 0 wasn't searched, since all three traps of one electron that we tested gave it to the band in a larger cell. A formation energy has the Fermi level at the same method's conduction edge, counts F from ½F₂ and O from ½O₂ at rest, and has Kumagai and Oba's correction for a charge's images. A level (q/q′) is the Fermi level at which those charges' lowest forms tie. Unless they say otherwise, levels are counted from the same method's conduction edge in the perfect cell, with its atoms at rest, so a positive one is in the band. The valence edge is that cell's highest filled level, and a level under it means that the holes would rather be in the band. Two charges' forms may lie at different places, and what is calculated from both then includes the energy of that move. A site that has no such form, as one that traps nothing, has no value. Two sites that lead to one form count once. Each quantity is over the sites that have it in all the methods shown, if there are at least four, and a method that lacks over a fifth of its sites isn't shown. Any groups are by the metals about the defect's anion, or for a level or a filling about the O that was taken out.", "film's_making": "The film is modelled by 7 cubic, periodic and stoichiometric cells of 162 atoms, with no surface and no hydrogen of their own. A learned potential cooled each from a melt, at 10 K/ps from 1,900 to 700 K, at no pressure. 1 more of this film's cells was dropped for beginning to crystallise. r²SCAN relaxed the cells to zero pressure, though a cube keeps a shear stress of about 1 GPa, and aged them: it put a vacancy (neutral, and +2) or a proton at each O, or a hydride beside each metal atom, relaxed, undid that and relaxed again, and kept any form that was over 0.04 eV lower with no O–O or metal–metal bond. A wider search can still find lower ones. A sputtered or ALD film isn't made so, and its structure may differ.", "known_errors": {"levels": "At 30 sites of ten such defects in three compositions, r²SCAN's search was repeated with up to twice the starts and other random shakes. Of their 55 forms, 51 kept their energy within 0.05 eV. The other four differed by 0.3 to 0.5 eV (20 to 35% of r²SCAN's mean gap), two each way, so a search can miss a lower form. The two that fell were among the five traps beside F or Cl, so the level (+1/−1) may well be too high, there by 0.15 eV. In cells four times as large, relaxed again in r²SCAN at the lower cutoff and with no new search, 55 formation energies moved by 0.13 eV, and 39 levels by 0.12 (root mean squares; both about 9% of that gap). Those of charged added O, of two holes and of two trapped electrons moved by up to 0.5. At the same structures, 16 r²SCAN levels differed in VASP by 0.04 eV, and 47 formation energies by 0.08 (root mean squares; 3 and 6% of that gap). From each method's conduction edge, 27 two-electron levels of added O, and of N, F or Cl in an O's place, lay on average 0.60 eV higher in r²SCAN than in the RPA with G₀W₀'s edge, and 0.42 higher in HSE06 (20 and 14% of G₀W₀'s gap). DD-PBE0's and HISS's differed from the RPA's by 2 and 4% of it (root mean squares)."}, "lab_check": {"levels": "No energy or level of this defect in an amorphous film was compared with a measurement, so those and their trends with composition are unchecked. In crystals, the enthalpies of making ZnF₂ and GaF₃ from their metals' oxides and F₂, with O₂ given off, were compared with measured ones, at 298 K and with r²SCAN's harmonic modes. HSE06's were 2.5% off (0.05 eV for each F; a root mean square), within our bar of 0.2 eV, r²SCAN's and DD-PBE0's 3%, and HISS's 6%. In crystalline In₂O₃ and ZnO, r²SCAN's search found no form that traps further electrons. That agrees with measured films of In₂O₃ and (Mg,Zn)O, in which F is a shallow donor, though most of their F gives no carrier. HSE06's gap of amorphous InGaZnO₄ is 21% under measured ones, and DD-PBE0's and HISS's are 8 to 9% over."}, "density_g/cm³": 6.14, "sites": "14 in 7 cells, each an O that was chosen at random, apart from its cell's others", "of_which_had_their_hops_searched,_and_so_could_settle_lower": 14, "mean_gap_eV": {"r²SCAN": 1.08, "HSE06": 2.17, "DD-PBE0": 2.91, "HISS": 3.06, "HSE06, relaxed": 2.23}, "sites_with_a_form_from_r²SCAN's_search,_by_charge": {"+1": 14, "−1": 13}, "sites_with_no_trap_for_further_electrons_at_the_defect_in_r²SCAN,_which_alone_searched_them": 1, "sites_with_both_even_charges,_by_the_stablest_at_the_conduction_edge": {"r²SCAN": {"+1": 13}, "HSE06": {"+1": 13}, "DD-PBE0": {"+1": 13}, "HISS": {"+1": 13}, "HSE06, relaxed": {"+1": 13}}, "the formation energy at charge +1, in eV": {"sites": 14, "mean": {"r²SCAN": -1.55, "HSE06": -1.34, "DD-PBE0": -1.02, "HISS": -0.97, "HSE06, relaxed": -1.3}, "standard_deviation": {"r²SCAN": 0.24, "HSE06": 0.28, "DD-PBE0": 0.29, "HISS": 0.37, "HSE06, relaxed": 0.28}, "least": {"r²SCAN": -1.87, "HSE06": -1.72, "DD-PBE0": -1.4, "HISS": -1.47, "HSE06, relaxed": -1.66}, "most": {"r²SCAN": -1.06, "HSE06": -0.73, "DD-PBE0": -0.4, "HISS": -0.18, "HSE06, relaxed": -0.7}, "note": "At 1 of the 14 sites r²SCAN found no trap for further electrons at the defect."}, "the Fermi level at which the ion at charge +1 would take two electrons and part into a neutral vacancy and a distant ion, from the conduction edge, in eV": {"sites": 12, "mean": {"r²SCAN": 0.8, "HSE06": 0.61, "DD-PBE0": 0.29, "HISS": 0.3, "HSE06, relaxed": 0.57}, "standard_deviation": {"r²SCAN": 0.25, "HSE06": 0.28, "DD-PBE0": 0.29, "HISS": 0.33, "HSE06, relaxed": 0.27}, "least": {"r²SCAN": 0.32, "HSE06": 0.1, "DD-PBE0": -0.23, "HISS": -0.23, "HSE06, relaxed": 0.07}, "most": {"r²SCAN": 1.24, "HSE06": 1.06, "DD-PBE0": 0.74, "HISS": 0.76, "HSE06, relaxed": 1.02}, "note": "At 2 of the 12 the vacancy is shallow in r²SCAN."}, "the energy of filling the same site's vacancy from ½F₂, from charge 0 to +1, with electrons at the conduction edge, in eV": {"sites": 12, "mean": {"r²SCAN": -4.72, "HSE06": -4.3, "DD-PBE0": -4.01, "HISS": -4.37, "HSE06, relaxed": -4.26}, "standard_deviation": {"r²SCAN": 0.4, "HSE06": 0.46, "DD-PBE0": 0.47, "HISS": 0.56, "HSE06, relaxed": 0.45}, "least": {"r²SCAN": -5.3, "HSE06": -4.91, "DD-PBE0": -4.62, "HISS": -5.03, "HSE06, relaxed": -4.85}, "most": {"r²SCAN": -3.88, "HSE06": -3.27, "DD-PBE0": -2.96, "HISS": -3.13, "HSE06, relaxed": -3.25}}, "the energy of filling the same site's vacancy from ½F₂, from charge +2 to +1, with electrons at the conduction edge, in eV": {"sites": 11, "mean": {"r²SCAN": -4.19, "HSE06": -4.19, "DD-PBE0": -4.54, "HISS": -4.89, "HSE06, relaxed": -4.22}, "standard_deviation": {"r²SCAN": 0.39, "HSE06": 0.42, "DD-PBE0": 0.42, "HISS": 0.54, "HSE06, relaxed": 0.41}, "least": {"r²SCAN": -4.83, "HSE06": -4.88, "DD-PBE0": -5.24, "HISS": -5.67, "HSE06, relaxed": -4.9}, "most": {"r²SCAN": -3.23, "HSE06": -3.23, "DD-PBE0": -3.57, "HISS": -3.72, "HSE06, relaxed": -3.26}, "note": "Those that have it needn't be typical."}, "the level (+1/−1) from the conduction edge, in eV": {"sites": 13, "mean": {"r²SCAN": 1.1, "HSE06": 0.95, "DD-PBE0": 0.63, "HISS": 0.69, "HSE06, relaxed": 0.9}, "standard_deviation": {"r²SCAN": 0.28, "HSE06": 0.29, "DD-PBE0": 0.29, "HISS": 0.31, "HSE06, relaxed": 0.29}, "least": {"r²SCAN": 0.74, "HSE06": 0.5, "DD-PBE0": 0.18, "HISS": 0.13, "HSE06, relaxed": 0.47}, "most": {"r²SCAN": 1.66, "HSE06": 1.4, "DD-PBE0": 1.07, "HISS": 1.09, "HSE06, relaxed": 1.37}, "note": "It leaves out the 1 at which r²SCAN found no trap. At 13 of the 13 the trap is shallow in r²SCAN, and a larger cell may not hold it."}, "the formation energy at charge −1, in eV": {"sites": 13, "mean": {"r²SCAN": 0.67, "HSE06": 0.57, "DD-PBE0": 0.26, "HISS": 0.43, "HSE06, relaxed": 0.52}, "standard_deviation": {"r²SCAN": 0.61, "HSE06": 0.59, "DD-PBE0": 0.59, "HISS": 0.64, "HSE06, relaxed": 0.6}, "least": {"r²SCAN": 0.07, "HSE06": -0.07, "DD-PBE0": -0.38, "HISS": -0.34, "HSE06, relaxed": -0.13}, "most": {"r²SCAN": 2.08, "HSE06": 1.81, "DD-PBE0": 1.49, "HISS": 1.57, "HSE06, relaxed": 1.78}, "HSE06's_mean_by_the_metals": {"In2Zn": "0.82 at 4 sites", "In3": "0.08 at 3 sites"}, "note": "At 1 of the 14 sites r²SCAN found no trap for further electrons at the defect. At 13 of the 13 the trap is shallow in r²SCAN, and a larger cell may not hold it."}}